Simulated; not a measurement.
{"formula": "AgRuTeO6", "space_group": "P-31c", "property": "band gap", "method": {"name": "HSE06, without phonons or spin–orbit coupling", "program": "dft", "known_error": "In our one test on a magnet of a 4d or 5d metal HSE06's gap was about 2 eV wider than the measured one, and in 44 magnetic insulators of 3d metals it missed by 0.7 eV on average."}, "notes": ["Whether the gap is direct is judged in the zone of the magnetic cell, which is twice as large as the crystal's primitive cell and folds its bands.", "Spin–orbit coupling, which is left out, may change this gap.", "The remaining notes are on the crystal's structure and ground state.", "The magnetic orders were compared without spin–orbit coupling, which is strong on Ru, and can change which is lowest.", "r²SCAN can choose the wrong magnetic order, or give one to a crystal that really has none."], "caution": "Some of these results are doubtful; see the notes after them.", "values": {"band_gap_eV": 1.04, "gap_type": "indirect, but nearly direct", "least_direct_gap_eV": 1.06, "band_gap_with_spin_orbit_eV": null}, "structure": {"cell": {"a": 5.192, "c": 10.003}, "sites": [["Ag", "2b", 0, 0, 0], ["Ru", "2c", "1/3", "2/3", 0.25], ["Te", "2d", "2/3", "1/3", 0.25], ["O", "12i", -0.0016, 0.372, 0.1432]], "relaxed_in": "r²SCAN", "starting_structure": "a calculated one from the Alexandria database"}, "ground_state": {"method": "r²SCAN", "program": "dft", "energy_above_hull_meV_per_atom": 0, "band_gap_eV": 0.23, "band_gap_with_spin_orbit_eV": 0.22, "magnetic_order": "antiferromagnetic"}, "notes_on_the_results": {"notes": ["HSE06 can hold up moments and open a false gap in a compound of a 4d or 5d metal that is really a metal, as many ruthenates and molybdates are.", "HSE06 with spin–orbit coupling isn't set up here for magnets. The change that the coupling makes in r²SCAN would leave a gap of 1.02 eV, but what it does to this partly filled shell there needn't hold in HSE06.", "The remaining notes are on the crystal's structure and ground state.", "A non-collinear magnetic order, of which none was calculated, is likely to be lower.", "In its magnetic order, a distortion shifts atoms by up to 0.02 Å, which is averaged out in the structure that is given.", "The ground state's band edges weren't searched for again with spin–orbit coupling, so its gap with that may be too wide."]}, "run_times": {"this_property": ["HSE06 single point with band energies (36 atoms, 16 k-points, bands at 5 k-points, spin-polarised): 73 s on 32 vCPUs (AMD EPYC)."]}}